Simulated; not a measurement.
{"formula": "HfO2", "space_group": "P4_2/nmc", "property": "point defect", "of": {"defect": "Ta on Hf's site"}, "method": {"name": "r²SCAN supercell at one k-point, searched from several starting structures in PBEsol, corrected for its size, and set against HSE06's band edges", "program": "VASP 6.6.1, with our DFT code for the band edges and the permittivity, and pydefect 0.10.1 for the correction", "known_error": "Twenty donors' levels were 0.15 eV from measured ones on average, but the seven deeper than 0.1 eV were 0.4 off and the worst 1.4; formation energies were 0.5 eV off for Schottky and Frenkel pairs, nearly all in halides, and a like calculation of neutral oxygen vacancies was 0.8 eV off."}, "notes": ["Charges from +1 to −3 were calculated, in a supercell of 60 atoms whose images lie 9.5 Å apart. There, at one mean-value k-point, away from Γ, VASP relaxed 18 defect structures with PBEsol, and then, with r²SCAN, the best at each charge that the defect held. A relaxation stops, often at its first step in the second functional, once it is predicted to gain under 4 meV more in the first or 8 meV in the second, and that gain is counted. One that runs out of steps may have up to 50 meV left. The size correction (after Kumagai and Oba) uses a static permittivity of 17 to 174 by axis.", "Only the nearest neighbours are listed, so longer bonds may be left out.", "The remaining notes are on the crystal's structure and ground state.", "The gap in r²SCAN is typically 20 to 30% too narrow, by our tests."], "caution": "Some of these results are doubtful; see the notes after them.", "structure": {"origin_choice": 2, "cell": {"a": 3.577, "c": 5.203}, "sites": [["Hf", "2a", 0.75, 0.25, 0.75], ["O", "4d", 0.25, 0.25, 0.0539]], "relaxed_in": "r²SCAN", "starting_structure": "a calculated one from the Materials Project"}, "values": {"stable_charges": null, "transition_levels": null}, "ground_state": {"method": "r²SCAN", "program": "our DFT code", "energy_above_hull_meV_per_atom": 48, "magnetic_order": "none"}, "notes_on_the_results": {"notes": ["The band edges are HSE06's, by our DFT code, 6.4 eV apart. Aligned by the mean electrostatic potential, HSE06's valence-band top lies 0.68 eV below r²SCAN's, and its conduction-band bottom 0.44 eV above r²SCAN's, whose gap is 5.25 eV with the supercell's settings. These values leave out spin–orbit coupling, which hardly changes the ground state's gap. Unless it is said below, a deep level stays put while those edges move, so its depth changes by that edge's shift.", "The defect's levels aren't settled, since at a charge of −2 the whole cell rearranged. Started from the same rearrangement, the perfect supercell gains nothing that matters in PBEsol, so the rearrangement is the defect's own, and reaches too far for this cell.", "The study goes on without counting those runs of the defect, so none of the numbers below is settled. As the Fermi level rises through the gap, the defect's charge goes from +1 to 0, then −3. (+1/0) lies 4.84 eV above the valence-band top and 1.53 eV below the conduction-band bottom. (0/−3) lies 5.29 eV above the valence-band top and 1.08 eV below the conduction-band bottom. It takes more than one electron at once (negative U), and there the charge −1 lies 0.18 eV higher and −2 lies 0.39 eV higher. A missing state could only deepen the donor level.", "At a charge of +1, it has 8 O at 1.95 to 2.41 Å, where Hf had 8 O at 2.06 to 2.39 Å. At a charge of 0, with one unpaired electron and 87% of the atoms' spin on one Ta, it has 8 O at 2.01 to 2.45 Å, where Hf had 8 O at 2.06 to 2.39 Å. At a charge of −3, it has 7 O at 2.09 to 2.58 Å, where Hf had 8 O at 2.06 to 2.39 Å (of which 1 O is now 2.99 Å away), and lies 0.5 Å off the site.", "Formation energy, not settled: −0.42 eV with the Fermi level in mid-gap (−3.61 eV at the valence-band top and −2.01 eV at the conduction-band bottom), under the conditions of growth that favour the defect most, with chemical potentials, counted from the elements at 0 K, of −0.11 eV for Ta and −2.70 eV for Hf, in equilibrium with solid Ta₄O₅ (structure by analogy) and solid Ta₂O₅ (structure by analogy). Where the energy is below zero, the defect would form until it had moved the Fermi level.", "At a charge of 0 the defect can capture a hole from the valence-band top, which frees 4.84 eV. Its luminescence isn't settled, since its levels aren't, so these numbers are only for information. The atoms then move, by 2.7 amu^½ Å in mass-weighted distance, and give 1.02 eV to phonons, so the emission peaks at 3.83 eV. Of that relaxation, 0.47 eV is the correction for the cell's size, mostly for the ions' polarisation beyond it. The motion and its forces are only those within the cell. By the forces that set off that motion, the phonons' mean energy is 71 meV, and so the Huang–Rhys factor is 14. That makes the band 0.63 eV wide at half its height in the cold, and 0.68 eV at 300 K. The two states' parabolas cross 3.6 eV up, which is the classical barrier to capture without light. Any error in HSE06's gap passes into these energies.", "At a charge of −2 at least one starting structure didn't settle, or rearranged the whole cell, and is left out. Where Ta has a partly filled d or f shell, its levels are less sure, since r²SCAN misplaces such a shell.", "These further numbers aren't settled. Another state at a charge of −2 isn't counted, since the whole cell rearranged. If it is counted, then by r²SCAN's own states, at +1, 0, −1, −2 and −3, (0/−2) lies 1.20 eV below the conduction-band bottom, and (−2/−3) lies 0.85 eV below the conduction-band bottom.", "The remaining notes are on the crystal's structure and ground state.", "The crystal lies 48 meV per atom above another structure of this formula, a measured one (COD 1528988) in space group P2_1/c."]}, "run_times": {"this_property": ["Our DFT code, r²SCAN single point (6 atoms, 150 k-points): 5 s on 4 vCPUs (AMD EPYC).", "Our DFT code, HSE06 single point with band energies (6 atoms, 72 k-points, bands at 3 k-points): 16 s on 16 vCPUs (AMD EPYC).", "Our DFT code, r²SCAN single point with band energies (6 atoms, 256 k-points, bands at 4 k-points): 7 s on 4 vCPUs (AMD EPYC).", "Our DFT code, r²SCAN DFPT Γ-point phonons, permittivity and Born charges with their ground state (6 atoms, 150 k-points, further k-points of its own for the field's response): 28 s on 4 vCPUs (AMD EPYC).", "pydefect, finite-size charge corrections, 22 runs: 2 to 3 s each on 4 vCPUs, summing to 51 s.", "Its runs, timed or not, include those on the perfect crystal, and any on an element, but not those behind its hull of competing phases."]}}